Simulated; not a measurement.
{"property": "adsorption energy beyond DFT", "adsorbate": "Cl", "adsorbate_name": "chlorine atom", "adsorbate_formula": "Cl", "surface": "TiN(111), with a full layer of NH in the places of the next N", "series": ["Adsorption of single atoms on TiN(111), with a full layer of NH in the places of the next N, changing the element", "Adsorption of Cl on NHx-ended nitrides, changing the nitride", "Adsorption of Cl on TiN(111), changing how the surface is ended"], "definition": "The energy of the slab with one adsorbate, less those of the relaxed clean slab and the free adsorbate, so that a negative one means binding. It has no zero-point, thermal or spin–orbit term.", "slab": "The slab was cut from the bulk crystal, with 7 atomic layers, of which 4 are Ti. The lowest 3 are held at the bulk's places. A held layer of O covers its back. Its cell has 48 Ti, 48 N, 12 H and 12 O, and one adsorbate on one side, which is 1.08 per nm².", "structures": "A value beyond DFT is from single points on r²SCAN+rVV10's lattice and structures, and not at its own minimum. The structure with the adsorbate is the lowest found in which it stays whole, from poses that learned potentials proposed. No atom of it is within bonding distance of the surface. It accepts 3 hydrogen bonds.", "methods": {"RPA": "Exact exchange and the RPA's correlation on PBEsol's orbitals, with PAW, cutoffs of 570 eV for the orbitals and 200 eV for the response, and the DFT code's own corrections for that cutoff and for the mesh. It takes the whole slab, without spin, in a cell 24 Å high, with a shifted 2×2 mesh, and the free adsorbate in a box, spin-polarised, with 1 unpaired electron. The slab has Fermi–Dirac smearing of 0.1 eV.", "the functionals": "Plane-wave PAW DFT, with a dipole correction and Gaussian smearing of 0.2 eV, extrapolated to none. r²SCAN+rVV10 relaxed the slabs at a cutoff of 570 eV with a shifted 2×2 mesh, and their energies are single points with a shifted 3×3 mesh. rev-vdW-DF2 and vdW-DF2 each relaxed the lowest structure and its references again, with no search of its own (so a looser form may be lower in it) and with the slab scaled to its own lattice, at 510 eV (570 for vdW-DF2). The free adsorbate is in a box, at Γ with 0.01 eV of smearing. The DFT code's cutoffs are the middle of a smooth edge, and its single points have its search for lower electronic states. The slab's runs have no spin, and that with the adsorbate was tested for a magnetic state."}, "known_errors": {"beyond DFT": "This sort of face and adsorbate is unchecked against measurements. In tests of convergence alone, a finer mesh or a higher response cutoff moved the RPA by 0.01 eV (1%) on average.", "the functionals": "This sort of face wasn't checked against measurements. On others r²SCAN+rVV10 mostly bound small adsorbates too strongly, with mean errors of 23% for atoms, radicals and CO on bare metals, 31% for other molecules there and 41% on bare conducting compounds. Against the RPA on its own structures, on Cu, Ru, Mo and TiN, r²SCAN+rVV10 bound molecules more strongly by 0.42 eV on average (44%, in 38 cases), and atoms and radicals by 0.45 eV (12%, in 17). rev-vdW-DF2 did so by 21% and 13%. In 70 random cases, two searches that were at least as thorough as this one differed by over 0.05 eV in five (by up to 1.2 eV, or about 50%), and in a sixth only one of them found a minimum with the molecule whole. So a lower structure is missed in a few per cent or more. In 25 cases, 1.3 to 2 times the area moved the energy by 0.02 eV on average (1%), and 0.19 at most. On ten metallic faces two more held layers moved CO's and O's energies by 0.06 eV on average (2%), and by 0.13 at most."}, "notes": ["The full, ordered layer is an idealised ending."], "adsorption_energy_eV": {"RPA": -2.31, "r²SCAN+rVV10": -3.0, "rev-vdW-DF2": -2.9, "vdW-DF2": -2.63}, "agreement": "All the methods agree on the sign.", "structure": {"about": "In Å, from the slab's nearest atom, with z along the outward normal.", "cell_ang": [[10.347, 0.0, 0.0], [-5.174, 8.961, 0.0], [0.0, 0.0, 27.0]], "adsorbate": ["Cl -0.71 1.23 1.63"], "nearest_atoms_of_the_slab": ["H 0.00 0.00 0.00", "H 0.00 2.47 0.00", "H -2.14 1.23 0.00", "N 0.14 -0.24 -1.00", "N -2.42 1.24 -1.00", "N 0.14 2.72 -1.00", "H 2.62 1.23 0.02", "H -2.38 4.12 0.02", "H -2.38 -1.65 0.02", "Ti -1.57 -0.25 -2.07"]}, "run_times": ["the RPA on PBEsol's orbitals, in the DFT code, 2 runs (120 to 121 atoms): 161 to 162 s each on one H200.", "the RPA on PBEsol's orbitals, for the free adsorbate, in the DFT code (1 atoms): 16 s on one H200."]}